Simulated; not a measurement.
{"formula": "Cs3SiF7", "space_group": "P4/mbm", "property": "lattice thermal conductivity", "of": {"temperature_K": 600}, "method": {"name": "the phonons' Boltzmann equation with three-phonon, four-phonon and isotope scattering, and wave-like tunnelling between branches, on forces from r²SCAN", "program": "The DFT code, phono3py 4.13 and FourPhonon 1.3, with our own scripts for the force constants", "known_error": "In our tests near 300 K, some in PBEsol, crystals that were too anharmonic for this method or had imaginary modes came out at 0.3 to 4 times the measured value."}, "notes": ["An element's sites are numbered in the order in which the structure lists them.", "Wavevectors q are in the reciprocal axes of the conventional cell.", "The remaining notes are on the crystal's structure and ground state.", "The gap of a halide in r²SCAN is typically 25 to 35% too narrow, by our tests."], "caution": "Some of these results are doubtful; see the notes after them.", "values": {"conductivity_W_per_m_K": null}, "structure": {"cell": {"a": 8.256, "c": 6.175}, "sites": [["Cs", "2a", 0, 0, 0], ["Cs", "4h", 0.1935, 0.6935, 0.5], ["Si", "2d", 0, 0.5, 0], ["F", "2b", 0, 0, 0.5], ["F", "4g", 0.1452, 0.6452, 0], ["F", "8k", 0.3973, 0.8973, 0.1953]], "relaxed_in": "r²SCAN", "starting_structure": "a measured one from the Crystallography Open Database"}, "ground_state": {"method": "r²SCAN", "program": "dft", "energy_above_hull_meV_per_atom": 0, "magnetic_order": "none"}, "notes_on_the_results": {"notes": ["The conductivity isn't settled, since at 600 K the calculated widths of its phonons are on average 36.6% of their frequencies, counting none as over 100%, and we trust this perturbation theory only up to 8%. Without four-phonon scattering, whose calculated rates are unsure once they are so high, the mean width would be 10.3%. The fitted force constants give no imaginary phonon.", "The solution itself came to 0.48 W/(m K), as a mean over directions. That and the figures below may be far off, and count as no values. In our tests, crystals that were too anharmonic mostly came out at 0.4 to 0.9 times their measured conductivities, but CuI at 4 times. The force constants were fitted to the forces in 62 randomly displaced supercells, with Born charges found by perturbation theory with r²SCAN.", "By direction, the solution came to 0.48 W/(m K) in the plane of a and b, and 0.48 along c.", "The heat capacity is 2.05 MJ/(m³ K). In displacements as large as classical thermal motion's, the cubic forces are 24% of the harmonic ones. The strongest bonds set that figure, which says little of a loosely held atom. Over all the modes, most of which carry little heat, the phonons' widths are on average 36.6% of their frequencies, and would be 10.3% without four-phonon scattering. Four-phonon collisions make 43% of the scattering of those that carry the heat.", "Half of the heat is carried by phonons below 28 cm⁻¹, and nine tenths below 155, in a spectrum that reaches 767 and whose widest gap runs from 486 to 644. Half is carried by free paths of over 1.5 nm, in modes that hold 0.64% of the heat capacity. Half is carried by phonons that are faster than 1.7 km/s, and half by those that live longer than 1.0 ps. These medians follow whichever modes still carry the heat, so more scattering can raise them.", "By frequency, in steps of 50 cm⁻¹ from zero, the shares of the heat are 72, 11, 7, 5, 0 and 0%, with 5% above 300. By branch, counted from the lowest at each wavevector, the first 6 carry 15, 24, 26, 2, 1 and 1%, and the other 60 together 30%.", "These are the 8 modes with the largest shares of the heat on this mesh of 441 wavevectors, each with its number of equivalent wavevectors, its frequency, speed and lifetime, and their joint share: branch 3 at q = (1/7, 0, 0), ×4, 16 cm⁻¹, 2.6 km/s, 5.0 ps, 5.8%; branch 3 at q = (0, 0, 1/9), ×2, 21 cm⁻¹, 3.3 km/s, 4.9 ps, 5.0%; branch 2 at q = (1/7, 0, 0), ×4, 11 cm⁻¹, 1.9 km/s, 7.4 ps, 4.4%; branch 3 at q = (1/7, 0, 1/9), ×8, 27 cm⁻¹, 3.1 km/s, 1.4 ps, 4.2%; branch 1 at q = (1/7, 0, 0), ×4, 11 cm⁻¹, 1.8 km/s, 6.1 ps, 3.5%; branch 2 at q = (1/7, 0, 1/9), ×8, 15 cm⁻¹, 1.8 km/s, 3.6 ps, 3.3%; branch 1 at q = (0, 0, 1/9), ×2, 11 cm⁻¹, 1.8 km/s, 7.3 ps, 2.2%; branch 2 at q = (0, 0, 1/9), ×2, 11 cm⁻¹, 1.8 km/s, 7.3 ps, 2.2%. The modes nearest Γ also stand for the longer waves that the mesh misses, so their shares, and those of the lowest frequencies, depend on the mesh. The four-phonon rates are sampled at random, so the lifetime and share of a mode that is scattered mostly that way can be far off.", "It would be 33% higher without four-phonon scattering, the same with one isotope of each element, and the same by relaxation times, which treat every collision as resisting the flow. Tunnelling between modes gives 80% of it, or 0.38 W/(m K), which is left out of the shares of the heat above. Our own correction for the longest sound waves, which phono3py's mesh samples poorly, gives 3% of the conductivity. In grains of 100 nm, whose walls scatter every phonon, it is 0.47 W/(m K), or 98% as much. That includes 0.38 W/(m K) of tunnelling, which was calculated again with the walls' scattering added to the modes' widths. Of the heat in those grains, tunnelling aside, half is carried below 30 cm⁻¹ and nine tenths below 156, and the lowest three branches carry 63%. Tunnelling isn't calculated again for the mean values without four-phonon scattering and with one isotope of each element, but is held at 0.38 W/(m K).", "By the fitted force constants, the lowest optical mode at Γ is 43 cm⁻¹, moving the atoms mostly perpendicular to c, with 86% of its kinetic energy on Cs (66% on Cs1 and 21% on Cs2) and 11% on F; and the lowest mode of the waves that double the cell, at M, is 14 cm⁻¹, moving the atoms mostly perpendicular to c, with 78% of its kinetic energy on Cs (61% on Cs1 and 17% on Cs2) and 22% on F (10% on F3 and 10% on F2). Under 40 cm⁻¹ the fit can be off by tens of cm⁻¹, and can hide a weak instability. A mode can be low because its atoms are heavy, so these shares needn't show which atom is held most loosely.", "At 600 K its phonons are strongly damped. Heat then also shifts their frequencies, which is left out, and can change the value by a third or more.", "In its harmonic spectrum, by frozen waves, a mode at Γ or on the zone's boundary is too soft, beside the calculation's noise, to be sure of its frequency or that it's real."]}, "run_times": {"this_property": ["Drawing of randomly displaced supercells: 2 s on 4 vCPUs (AMD EPYC).", "r²SCAN single point, 62 runs: from 8 s (110 atoms, 1 k-point) to 33 s (110 atoms, 2×2×2 k-mesh) on 16 vCPUs (AMD EPYC), summing to 14 min.", "r²SCAN single point, 4 runs (66 atoms, 2 k-points): 14 to 16 s each on 4 vCPUs (AMD EPYC), summing to 59 s.", "r²SCAN DFPT permittivity and Born charges with their ground state (22 atoms, 24 k-points, further k-points of its own for the field's response): 12 s on 16 vCPUs (AMD EPYC).", "phono3py and FourPhonon, phonon Boltzmann transport with three-phonon scattering and randomly sampled four-phonon processes, after a fit of force constants to given forces (22 atoms, 441 three-phonon q-points): 3.5 min on 16 vCPUs (AMD EPYC).", "Together these used 4.9 vCPU-hours."]}}